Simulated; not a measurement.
{"step": "Mo((CH3)3CN)2Cl2* + B* → Mo((CH3)3CN)2Cl* + BCl*", "covered_by": "B*, 42 in the cell, or 24.0 a nm²", "face": "Mo(110)", "about": "Part of a network of reactions for the thermal atomic layer deposition of Mo on itself. The slab was cut from the crystal at rev-vdW-DF2's lattice (a = 3.149 Å), and is 6.7 Å thick, with its lowest 50% of atoms held. In rev-vdW-DF2's tests of this slab with Cl, CO and an adatom, a finer k-mesh than the energies' moved an energy of adsorption by up to 0.03 eV (1.5%), a wider cell (where the site was the same) by 0.02 eV (0.8%), and more held layers by 0.02 eV (0.9%), where the percentages are of those energies' mean size. ", "method": "Plane-wave PAW DFT in our DFT code. rev-vdW-DF2 made the structures and vibrations, from starts that learned potentials proposed, and r²SCAN+rVV10, optB88-vdW and RPBE are single points on those structures. optB88-vdW is close kin to rev-vdW-DF2, so their agreement shows little. RPBE has no dispersion, so it binds large fragments too weakly, to the slab and to each other. A star marks what is adsorbed. Energies are electronic, with no zero-point energy unless they say so. PET-MAD ran with D3 dispersion. The slab is Mo100, with its lowest 50 atoms held, in a cell of 1.75 nm² by 30 Å, with a dipole correction. Its k-mesh is 2×2 shifted for structures and 3×3 for energies, which are extrapolated from a Gaussian smearing of 0.2 eV. Each energy had a search for lower electronic states. rev-vdW-DF2's also tested for a magnet, and the other methods have spin only where it found one. In a bond or a structure the slab's atoms are marked (s) and the layer's (l), and z is from the slab's highest atom under the layer alone. Atoms count as bonded within 1.22 times the sum of their covalent radii plus 0.1 Å, and hollows of different stacking aren't told apart. Wavenumbers are with the slab held still, so by the reduced mass the stretch of a bond to one of its atoms is too low, by up to about half where that atom is much the lighter. The layer is held still too, so the stretch of a heavy atom's bond to one of its light atoms can be several times too low. The layer serves as the surface. Its atoms stay near their places in the lowest arrangement found in which all touch the slab, and none of the slab's moves by over about 1.8 Å. Each energy is taken against that layer alone. Whatever the equation names is added to the whole layer. Whether such a layer would form, or last at a process's temperature, isn't tested here. Each reactant and product is at its lowest found, in a cell of its own with the whole layer. But Mo((CH3)3CN)2Cl2* was sought by landing the free molecule, so a lower form may lie behind a barrier. A path may pass through such a form, and the values still count from the given one.", "the_layer_alone_in_rev-vdW-DF2": {"copies_by_their_bonds": {"B to 3 Mo": 34, "B to 4 Mo": 5, "B to 1 Mo": 3}, "contacts_of_bonding_length_between_copies": {"B–B": 69}}, "search": "The learned potential PET-MAD began 18 scans and 40 guesses with the bonds half made, and refined the lowest. Another search began from a low pose of Mo((CH3)3CN)2Cl2* that DFT had relaxed. DFT tried only the lowest few paths, and a lower one may exist. Moves between sites are taken to be faster than the step.", "known_errors": ["Against 15 barriers of small molecules on Ru, Rh, Ir and NiAl, derived from measurements (three are those of functionals that match molecular beams, one of them RPBE), the mean absolute error was 0.41 eV (46% of the mean size) in rev-vdW-DF2, 0.50 (55%) in r²SCAN+rVV10, 0.35 (39%) in optB88-vdW and 0.16 (18%) in RPBE. On average rev-vdW-DF2 put the 7 from the gas 0.56 eV (77%) too low, the 5 splittings on the surface 0.29 eV (31%) too low and the 3 recombinations 0.28 eV (22%) too high. In rev-vdW-DF2, 29 differences between them of over 0.2 eV (0.87 on average) were 58% off, and 86% had the right sign. So rev-vdW-DF2 missed our pass mark (0.2 eV and 25%, with differences under 50% off and 85% right in sign). RPBE met it. Trends between faces are barely tested. No measured case had a halogen, a precursor or a large ligand, or was on Mo or a silicide.", "In all 26 whole reactions that were checked against tabulated enthalpies (of metal halides, carbonyls and RuO₄), all four methods put the way from the gaseous precursor to the film too far uphill, by a mean 1.6 to 1.9 eV a molecule (47% to 57% of the mean size). Their spread doesn't show this error, and how it's shared among the steps is unknown.", "That check is of clean faces. Among spectators only two values were checked, water's binding among O on Ru and CO's barrier to burning among O on Rh (with 0.44 of a layer, against the measured 0.5), and the mean absolute error was 0.18 eV (20% of the mean size) in rev-vdW-DF2, 0.33 (37%) in r²SCAN+rVV10, 0.18 (21%) in optB88-vdW and 0.27 (30%) in RPBE. These are too few for a pass.", "A lower arrangement may exist. A fragment that is no step's reactant has seldom had such a start.", "Of 161 random states and tops on covered faces, a search twice as long from another seed found one lower by over 0.1 eV for 29 (18%), by 1.12 eV at most, and only a higher one for 25. It found one for 1 of the 2 that had none.", "In 14 random cases with no spin in the narrower cells, VASP's r²SCAN+rVV10 gave the saddles' heights over their two ends within 0.008 eV of this program's on average (1.0% of their mean size), and 0.04 eV at worst."], "outcome": "The top is a saddle that was converged on DFT's forces, with a negative curvature along its mode. DFT relaxations from its two sides gave the structures before and after it. Those could stop at 0.05 eV/Å, so either may be a shelf and no true minimum. The Mo–Cl distance is already 3.20 Å in the minimum before this saddle, which is past what counts as a bond. ", "top_above_the_reactants_eV": {"covered": {"rev-vdW-DF2": 2.31, "r²SCAN+rVV10": 2.64, "optB88-vdW": 2.14, "RPBE": 2.23, "range": "0.50 eV, 21% of their mean size (0.50 eV without RPBE)"}, "clean": {"rev-vdW-DF2": 1.05, "r²SCAN+rVV10": 1.09, "optB88-vdW": 1.19, "RPBE": 1.59}}, "rise_of_the_top_from_the_clean_face_eV": {"rev-vdW-DF2": 2.22, "r²SCAN+rVV10": 2.98, "optB88-vdW": 2.08, "RPBE": 1.98, "range": "1.00 eV, 43% of their mean size (0.90 eV without RPBE)", "signs": "agree"}, "rates": {"about": "By transition-state theory, at kT/h over the highest in free energy of the top and the two sides, with no tunnelling, diffusion or count of equivalent paths. Where two fragments meet, a constant is per site, and is to be multiplied by both coverages. The adsorbate's atoms vibrate harmonically on a rigid slab, with imaginary modes and those under 50 cm⁻¹ raised to that, which understates the entropy of what is loosely bound. They leave out the layer's own vibrations and the entropy of its arrangements. The products apart have no energy here, so no rise to them is counted.", "°C": [200, 300, 400], "forward": {"rev-vdW-DF2_zero_point_change_to_the_top_eV": -0.08, "rev-vdW-DF2_prefactor_over_the_top_at_300_°C_per_s": "3.2e+13", "log10_rate_constant_per_s": {"rev-vdW-DF2": [-10.4, -6.1, -3.1], "r²SCAN+rVV10": [-13.9, -9.0, -5.6], "optB88-vdW": [-8.6, -4.7, -1.9], "RPBE": [-9.5, -5.4, -2.5], "range": [5.3, 4.3, 3.7], "range_without_RPBE": [5.3, 4.3, 3.7]}}}, "in_rev-vdW-DF2": {"apart": {"Mo((CH3)3CN)2Cl2*": "Mo to 3 B and 4 Mo; N to 2 B (×2); Cl to 1 B (×2)", "B*": "B to 5 B and 1 Mo"}, "along_the_path": {"before": {"eV_against_the_top_on_the_structures_mesh": -0.92, "parting_Mo1–Cl31_Å": 3.2, "forming_Cl31–B32_Å": 3.8, "bonded": "Mo to 4 B and 4 Mo; N to 1 B (×2); Cl to 1 B (×2); B to 4 B and 1 Mo"}, "top": {"eV_against_the_top_on_the_structures_mesh": 0.0, "parting_Mo1–Cl31_Å": 4.31, "forming_Cl31–B32_Å": 2.65, "bonded": "Mo to 4 B and 4 Mo; N to 1 B (×2); Cl to 1 B; B to 4 B and 1 Mo"}, "after": {"eV_against_the_top_on_the_structures_mesh": -1.25, "parting_Mo1–Cl31_Å": 5.91, "forming_Cl31–B32_Å": 1.83, "bonded": "Mo to 4 B and 4 Mo; N to 1 B (×2); Cl to 1 B; B to 4 B and 1 Mo"}}, "at_the_top": {"bonds_to_the_slab_Å": {"Mo1–B(l)": [2.33, 2.36, 2.53, 2.71], "Mo1–Mo(s)": [2.69, 2.86, 3.21, 3.23], "N15–B(l)": [1.5], "N29–B(l)": [1.4], "Cl30–B(l)": [1.93], "B32–B(l)": [1.63, 1.65, 1.77, 1.94], "B32–Mo(s)": [2.35]}, "own_bonds_Å": {"C2–C6": 1.54, "C6–C7": 1.54, "C6–C11": 1.53, "Mo1–N15": 1.93, "C6–N15": 1.49, "C16–C20": 1.53, "C20–C21": 1.54, "C20–C25": 1.53, "Mo1–N29": 2.05, "C20–N29": 1.5, "Mo1–Cl30": 2.53}, "bader_charge_e": -1.68, "bader_charges_e": {"Mo1": 1.26, "C2": 0.0, "C6": 0.33, "C7": 0.02, "C11": 0.02, "N15": -1.34, "C16": 0.01, "C20": 0.34, "C21": 0.02, "C25": 0.03, "N29": -1.47, "Cl30": -0.55, "Cl31": -0.5, "B32": 0.02}, "work_function_eV": {"the_layer_alone": 5.47, "with_it": 4.87}, "wavenumbers_cm-1": "166i 53 75 84 90 110 131 139 143 149 155 164 175 180 203 229 230 240 245 253 270 276 282 296 308 322 324 367 372 397 405 425 453 486 512 527 530 628 662 782 796 899 905 910 912 922 936 945 949 996 1003 1011 1017 1033 1143 1151 1185 1196 1204 1210 1337 1340 1344 1348 1371 1377 1413 1417 1420 1427 1430 1436 1440 1443 1449 1452 1460 1479 2936 2946 2947 2954 2955 2968 2996 3011 3015 3018 3019 3026 3036 3038 3042 3060 3068 3097", "structure_Å": "Mo1 0.00 0.00 2.17; C2 -2.69 2.55 4.15; H3 -3.26 1.63 3.97; H4 -2.89 3.27 3.34; H5 -3.03 3.00 5.09; C6 -1.18 2.26 4.28; C7 -0.45 3.60 4.47; H8 -0.76 4.04 5.43; H9 -0.73 4.30 3.66; H10 0.64 3.49 4.47; C11 -0.99 1.35 5.50; H12 0.07 1.27 5.77; H13 -1.41 0.35 5.31; H14 -1.52 1.78 6.36; N15 -0.66 1.59 3.06; C16 3.94 -0.68 4.19; H17 4.65 -0.08 3.61; H18 4.35 -0.78 5.21; H19 3.87 -1.69 3.76; C20 2.57 -0.02 4.26; C21 2.75 1.45 4.69; H22 3.41 1.98 3.99; H23 3.21 1.48 5.69; H24 1.79 1.97 4.73; C25 1.78 -0.79 5.33; H26 1.88 -1.88 5.18; H27 0.72 -0.54 5.36; H28 2.21 -0.55 6.31; N29 1.91 -0.01 2.92; Cl30 -0.16 -2.19 3.44; Cl31 -3.93 -0.80 3.73; B32 -5.94 -1.05 2.03; Mo(s) -1.04 -1.39 -0.10; Mo(s) -1.96 1.20 -0.06; Mo(s) 1.71 -1.44 -0.16; Mo(s) 0.85 1.22 -0.07; B(l) 0.30 -2.44 1.59; B(l) 2.25 0.49 1.66; B(l) -0.61 2.19 1.69; B(l) -2.58 -0.52 1.51; Mo(s) -6.60 -1.53 -0.18; B(l) -7.85 -0.89 1.75; B(l) -7.05 -2.19 2.35; B(l) -5.46 0.18 1.03; B(l) -5.62 -2.75 1.67"}}, "notes": ["The equation's B* is a further atom on the whole layer, which is often bound more weakly than the layer's own, and its coverage isn't the layer's. Handing the same piece to the layer's own atoms is another step, the plain splitting.", "Some of the clean face's values are from a cell of another width."], "doubts": ["Some of these results are doubtful; see the notes after them."], "notes_on_the_results": {"doubts": ["In rev-vdW-DF2 1 of 6 starts of Mo((CH3)3CN)2Cl2* didn't stay as they were. The lowest of those became Mo((CH3)3CN)2Cl* + Cl*, 1.04 eV above the given state, which may be short-lived.", "In rev-vdW-DF2 1 of 5 starts of Mo((CH3)3CN)2Cl2* on the clean face didn't stay as they were. The lowest of those became Mo((CH3)3CN)2Cl* + Cl*, 0.01 eV below the given state, which may be short-lived.", "On PET-MAD 58 of 112 starts of Mo((CH3)3CN)2Cl2* on the clean face broke up, so it may split as it lands. Its state is only the lowest that stayed whole.", "The top moves an atom of the slab or the layer by 0.88 Å, so it doesn't simply lie on the face as that was cut."]}, "run_times": ["a search for a fragment's layers with the learned potential PET-MAD (142 atoms): 2,885 s on 16 vCPUs (AMD EPYC).", "anneals by molecular dynamics, and relaxations with a learned potential, and not DFT (142 atoms): 61 s on one shared H100.", "relaxations with a learned potential, and not DFT (142 atoms): 2 s on one shared H100.", "rev-vdW-DF2 relaxation of a slab in our DFT code, 5 runs (142 atoms): 240 to 473 s each on 16 vCPUs (AMD EPYC).", "rev-vdW-DF2 single point on a slab in our DFT code, with a search for lower electronic states, 2 runs (142 atoms): 94 to 507 s each on 16 vCPUs (AMD EPYC).", "a search for a fragment's poses with the learned potential PET-MAD (173 atoms): 1,617 s on 16 vCPUs (Intel Xeon).", "a search for a step's saddles with the learned potential PET-MAD, 2 runs (174 atoms): 1,868 to 3,773 s each on 16 vCPUs (AMD EPYC, Intel Xeon).", "rev-vdW-DF2 search for a saddle and its ends in our DFT code, with the learned potential PET-MAD choosing the steps, 3 runs (174 atoms): 2,029 to 14,015 s each on 16 vCPUs (AMD EPYC, Intel Xeon).", "a run of our DFT code that needed more memory, 2 runs (142 to 174 atoms): 217 to 271 s each on 16 vCPUs (AMD EPYC).", "rev-vdW-DF2 single point on a slab in our DFT code, with a search for lower electronic states, 2 runs (142 to 174 atoms): 409 to 636 s each on 32 vCPUs (AMD EPYC).", "r²SCAN+rVV10 single point on a slab in our DFT code, with a search for lower electronic states, 2 runs (142 to 174 atoms): 440 to 1,042 s each on 16 vCPUs (AMD EPYC, Intel Xeon).", "optB88-vdW single point on a slab in our DFT code, with a search for lower electronic states, 2 runs (142 to 174 atoms): 183 to 185 s each on 16 vCPUs (AMD EPYC).", "RPBE single point on a slab in our DFT code, with a search for lower electronic states, 2 runs (142 to 174 atoms): 154 to 192 s each on 16 vCPUs (AMD EPYC).", "rev-vdW-DF2 force constants of an adsorbate by finite differences in our DFT code, 6 runs (174 atoms): 1,537 to 1,995 s each on 16 vCPUs (AMD EPYC)."]}